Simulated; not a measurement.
{"formula": "Ta2Co3Si", "space_group": "P6_3/mmc", "property": "electric field gradients and quadrupole couplings", "method": {"name": "r²SCAN", "program": "dft", "known_error": "In our tests on 74 crystals, none a known magnet or with a U, 83 quadrupole couplings lay typically 10% from the measured ones, but small ones can be far off, and in four salts with nearly degenerate d orbitals Fe's Mössbauer splittings were mostly 1.6 to 3 times too large."}, "notes": ["The gradients are for atoms at rest. Vzz is the tensor's principal value of largest size. A coupling is the size of eQVzz/h, for the isotope's tabulated quadrupole moment Q (Stone, IAEA, INDC(NDS)-0833, 2021).", "Spin–orbit coupling is left out, which can move the gradients at and beside Ta. In our tests it moved some heavy elements' by next to nothing, and Bi's in Bi₂Se₃ by over half.", "The gradients are those of the magnetic state, whose order, uneven filling of the orbitals or slight distortion can give a site a gradient or an asymmetry that the structure's symmetry forbids. Where it makes a site's atoms differ, the largest is given. An NQR line leaves out the hyperfine field of that order, which would split it.", "The remaining notes are on the crystal's structure and ground state.", "r²SCAN puts the magnetic metals Cr, Fe and Co too low in energy beside many of their compounds, so one that has been made can seem unstable, most of all where that element is among its competing phases."], "caution": "Some of these results are doubtful; see the notes after them.", "structure": {"cell": {"a": 4.806, "c": 7.494}, "sites": [["Ta", "4f", "1/3", "2/3", 0.0599], ["Co", "6h", 0.8308, 0.6616, 0.25], ["Si", "2a", 0, 0, 0]], "relaxed_in": "r²SCAN", "starting_structure": "a calculated one from the Materials Project"}, "values": {"sites": {"Ta": {"Vzz_1e21_V_per_m2": -3.73, "asymmetry": 0.0, "isotope": "181Ta", "quadrupole_coupling_size_MHz": 286, "highest_NQR_line_MHz": 61.2}, "Co": {"Vzz_1e21_V_per_m2": -1.29, "asymmetry": 0.86, "Vzz_axis": "along c", "isotope": "59Co", "quadrupole_coupling_size_MHz": 13.1, "highest_NQR_line_MHz": 2.58}, "Si": {"Vzz_1e21_V_per_m2": -2.05, "asymmetry": 0.0}}}, "ground_state": {"method": "r²SCAN", "program": "dft", "energy_above_hull_meV_per_atom": 14, "magnetic_order": "ferromagnetic", "kind_of_order_is_decided_in_this_method": false}, "notes_on_the_results": {"notes": ["By Löwdin's projections, Co's d orbitals hold 7.89 electrons, and dxy + dx²−y² − (dxz + dyz)/2 − dz² is −0.11, with z along the axis of Vzz. These counts move charge from anions to cations, so they compare only between sites with like neighbours, and to about 0.03 electron. A positive imbalance makes Vzz more positive, but uneven p orbitals, which aren't counted, often outweigh it.", "At Ta and Si, a coarser mesh of k-points may change the gradient by up to a quarter, or by 0.04 × 10²¹ V/m² where it is small.", "Where the asymmetry is near 1, Vzz's sign and axis say little.", "The remaining notes are on the crystal's structure and ground state.", "The magnetic order is undecided, since the lowest states are too close to rank with confidence. DFT often gives a metal weak moments that the real one lacks, so this one's may not be real."]}, "run_times": {"this_property": ["r²SCAN single point with electric field gradients, 2 runs (12 atoms, spin-polarised): 34 s (700 k-points) and 50 s (1,521 k-points) on 16 vCPUs (AMD EPYC).", "r²SCAN single point (12 atoms, 700 k-points, spin-polarised): 30 s on 16 vCPUs (AMD EPYC).", "Together these used 30 vCPU-minutes."]}}